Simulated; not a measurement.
{"formula": "Ti4Ni15Cu", "space_group": "P4/mmm", "property": "magnetic ground state among collinear orders", "method": {"name": "r²SCAN", "program": "dft", "known_error": "On metals of V to Ni other than oxides and halides in our tests, it told rightly whether a magnet has a net moment or is an antiferromagnet in 82 of 96, made strong magnets' net moments 14% too large on average, and gave moments to 13 of 22 that have no magnetic order. Its competing phases and elements may have used any of our builds. Put on one zero, their energies agreed within 0.13 meV per atom in nine of ten, but about one magnetic run in fifty ended in another state."}, "notes": ["The moments are spins alone, and a site's is that within a sphere whose radius is about 0.4 of its atom's shortest bond.", "A label such as Ti1 counts that element's sites, in the structure's order.", "Moments that are too large can reverse the polarisation's sign, as they do in iron.", "In our tests r²SCAN made most magnetic metals' net moments too large, a few by over half. A weak moment can be several times too large, and even a large one may not be real."], "caution": "Some of these results are doubtful; see the notes after them.", "structure": {"cell": {"a": 3.561, "c": 17.752}, "sites": [["Ti", "2g", 0, 0, 0.1951], ["Ti", "2g", 0, 0, 0.3988], ["Ni", "1c", 0.5, 0.5, 0], ["Ni", "2e", 0, 0.5, 0.5], ["Ni", "2h", 0.5, 0.5, 0.1987], ["Ni", "2h", 0.5, 0.5, 0.3996], ["Ni", "4i", 0, 0.5, 0.0973], ["Ni", "4i", 0, 0.5, 0.299], ["Cu", "1a", 0, 0, 0]], "relaxed_in": "r²SCAN", "starting_structure": "a calculated one from the Alexandria database"}, "values": {"magnetic_order": "ferromagnetic", "kind_of_order_is_decided_in_this_method": false, "net_moment_μB_per_formula_unit": 1.72, "magnetisation_T": 0.089, "site_moments_μB": {"Ti1": -0.08, "Ni1": 0.69, "Ni3": 0.04, "Ni5": 0.33, "Cu": 0.06}, "spin_polarisation_at_fermi_level_percent": -52, "list_of_orders": [{"order": "spins opposed in none of the Ni1–Ni1 pairs at 3.56 Å and all of the Ni5–Ni5 pairs at 14.30 Å", "energy_meV_per_magnetic_atom": -1.0}, {"order": "parallel spins", "energy_meV_per_magnetic_atom": 0}, {"order": "spins opposed in half of the Ni1–Ni1 pairs at 3.56 Å (0.4 μB on only 1/5 of the Ni)", "energy_meV_per_magnetic_atom": 107}]}, "ground_state": {"method": "r²SCAN", "program": "dft", "energy_above_hull_meV_per_atom": 19}, "notes_on_the_results": {"notes": ["By their coarse meshes of k-points, the list's energies can be several meV off.", "The polarisation is averaged over about 0.1 eV, and is negative since it favours the minority spin.", "The magnetic order is undecided, since the lowest states are too close to rank with confidence. One of them has opposed spins and no net moment, and the values are for another.", "This is the lowest state found from 16 collinear starts. The list's distances and energies, per magnetic atom, are from rougher runs with fewer k-points, on the structure relaxed from parallel spins. With the full k-points, and relaxed only where that promised a gain, the best other state lies 0.1 meV per magnetic atom higher. The list leaves out the state without moments, which lies at +122. The atoms that count as magnetic here are 7% of the Ni."]}}